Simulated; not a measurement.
{"subject": "a clean grain boundary", "material": "Cu (fcc)", "boundary": "Σ33 (225)[1-10] symmetric tilt boundary", "method": "Plane-wave PAW DFT in our DFT code, at 0 K, without vibrations or spin–orbit coupling. The cell is a periodic bicrystal of 128 atoms, with two equivalent boundaries about 20 Å apart. r²SCAN relaxed its atoms (to 0.01 eV/Å, from a shaken start in place of the program's test for saddles) and its third vector, with the other two held at r²SCAN's bulk lattice. The boundary's energy is the bicrystal's excess over the perfect crystal, on the same k-points in the plane. The work of separation is the energy to part one boundary into two faces in the same repeat, so it has no plastic work and no larger reconstruction. The faces are as the cut leaves them, and may keep part of the boundary. r²SCAN relaxed the faces on a coarser mesh, and their energy is on the bicrystal's. The values in PBEsol and RPBE are single points on r²SCAN's structures, scaled evenly to each method's own bulk volume. The bicrystal's mesh has 96 k-points, a Gaussian smearing of 0.15 eV is extrapolated to none, and the smooth cutoff's middle is 450 eV in r²SCAN, 450 eV in PBEsol and 450 eV in RPBE. The search for lower electronic states was on for these energies.", "search": "Potentials only proposed the structures. 362 trials, many with annealing, varied the grains' slide and the boundary's number of atoms, in repeats of up to 2 coincidence cells. Most ran on the learned potential NEP89, and the learned potential PET-MAD ranked the best. The first two searches, which were independent, ended on the same energy. r²SCAN relaxed 3 candidates, and this is the lowest that ended soundly, or the simplest within 0.003 J/m² plus 0.7% of it. The cut is the weakest that the potential found among 76 flat and wavy ones, with the two weakest compared in r²SCAN.", "lab_check": "This sort missed its lab check, of clean boundaries in metals. The median of three of our higher-energy boundaries stood for a polycrystal. The energies were measured hot, and ours are at 0 K. Works of separation are unchecked.", "our_tests": "These are of samples from all our crystals. Of 62 boundaries searched again, about three times as long and from other seeds, 4 fell by 3 to 5% in energy and no other by over 1%. In 30, grains 1.7 times as thick changed the energy by 1.3% on average (at most 6.5%), and the excess volume by 0.03 Å (10% of its mean). Relaxing 13 again, with no symmetry and the program's own tolerances and test for saddles, left 12 within 0.5%, while one grain of the other transformed. On six, VASP's r²SCAN was within 3% of our DFT code's in the work of separation, and in the energy within 4%, or 0.003 J/m² for a twin of 0.02.", "doubts": ["Some of these results are doubtful; see the notes after them."], "geometry": {"relation": "The upper grain is the lower one turned by 180° about the boundary's normal.", "disorientation_deg": 59.0, "lower_grain's_directions": {"x": "[1-10]", "y": "[55-4]"}, "r²SCAN_lattice_constants_A": [3.576, 3.576, 3.576], "in_series": ["symmetric tilt about [1-10], at 59.0° (the tilt angle, which is 0° on (001))"]}, "boundary_energy_J_m2": {"r²SCAN": 0.598, "PBEsol": 0.617, "RPBE": 0.486}, "work_of_separation_J_m2": {"r²SCAN": 3.1, "PBEsol": 3.27, "RPBE": 2.19}, "agreement": "The methods agree on the sign of the boundary's energy, and span 22% of r²SCAN's value. The methods agree on the sign of the work of separation, and span 35% of r²SCAN's value.", "r²SCAN_plain_faces": {"about": "r²SCAN relaxed the perfect crystal's slab, 14 Å thick or more and in its smallest repeat, at the flat cut on this plane that the potential found weakest. Where the grains' planes differ, it's the mean of their two slabs. The work to those faces is the work of that cleaving less the boundary's energy.", "work_of_cleaving_the_perfect_crystal_J_m2": 3.68, "work_of_separation_to_those_faces_J_m2": 3.08}, "r²SCAN_form": {"about": "A bond joins atoms within 3.05 Å. An atom is disturbed if its nearest shells, of twelve or more atoms, lie, as a root mean square, over a tenth of the shortest bond from their places in either grain. A hole's radius is the distance from its middle to the nearest nucleus. Counts are for one boundary.", "excess_volume_A3_per_A2": 0.1, "repeat_in_coincidence_cells": 1, "repeat's_area_A2": 36.7, "the_boundary's_plane_is": "no mirror or glide plane", "disturbed_atoms_per_nm2": 49.0, "net_bonds_missing_per_nm2": 8.2, "bonds_cut_in_separation_per_nm2": 57.2, "shortest_distances_A": {"bicrystal": {"Cu–Cu": 2.36}, "bulk": {"Cu–Cu": 2.53}}, "roomiest_hole's_radius_A": {"bicrystal": 1.92, "bulk": 1.79}}, "r²SCAN_sites": {"about": "The 12 most disturbed of the boundary's unlike sites, and then the bulk's.", "columns": ["element", "height_over_the_boundary_A", "in_each_repeat", "bonds", "shortest_bond_A", "mean_bond_A", "voronoi_volume_A3", "bader_charge_e"], "rows": [["Cu", -1.54, 1, 12, 2.53, 2.56, 12.1, 0.02], ["Cu", -1.69, 1, 12, 2.53, 2.57, 12.2, 0.01], ["Cu", 0.8, 1, 12, 2.46, 2.51, 11.1, -0.02], ["Cu", 0.47, 1, 12, 2.44, 2.55, 11.7, 0.01], ["Cu", -1.3, 1, 11, 2.45, 2.5, 11.6, -0.01], ["Cu", 2.86, 1, 12, 2.43, 2.51, 11.1, -0.01], ["Cu", -0.55, 1, 11, 2.43, 2.53, 11.9, 0.0], ["Cu", -0.27, 1, 11, 2.36, 2.5, 11.5, 0.0], ["Cu", -0.42, 1, 11, 2.41, 2.52, 11.8, 0.0], ["Cu", -2.83, 1, 11, 2.41, 2.52, 11.8, 0.0], ["Cu", -2.63, 1, 11, 2.36, 2.5, 11.6, 0.0], ["Cu", -2.98, 1, 11, 2.43, 2.52, 11.9, 0.0], ["Cu", "bulk", null, 12, 2.53, 2.53, 11.4, 0.0]]}, "r²SCAN_other_forms": [{"repeat_in_coincidence_cells": 1, "boundary_energy_J_m2": 0.643, "excess_volume_A3_per_A2": 0.13}, {"repeat_in_coincidence_cells": 1, "boundary_energy_J_m2": 0.646, "excess_volume_A3_per_A2": 0.12}], "r²SCAN_structure": {"about": "The relaxed bicrystal, in Cartesian Å. One boundary lies at z = 20.02, and the other at about 0.", "cell": [[2.528, 0.0, 0.0], [0.0, 14.524, 0.0], [0.0, 0.0, 40.032]], "atoms": ["Cu 1.90 3.13 0.47", "Cu 0.63 13.58 0.56", "Cu 1.90 9.44 0.65", "Cu 0.63 5.26 0.80", "Cu 0.63 1.30 1.67", "Cu 1.90 11.73 1.73", "Cu 0.63 7.58 1.81", "Cu 0.63 3.54 2.73", "Cu 1.90 13.98 2.79", "Cu 0.63 9.86 2.81", "Cu 1.90 5.66 2.86", "Cu 1.90 7.98 3.90", "Cu 0.63 12.12 3.90", "Cu 1.90 1.70 3.90", "Cu 0.63 6.06 4.90", "Cu 1.90 10.24 4.96", "Cu 0.63 14.36 5.00", "Cu 1.90 3.94 5.01", "Cu 0.63 8.33 6.00", "Cu 1.90 12.47 6.08", "Cu 0.63 2.08 6.13", "Cu 1.90 6.38 6.94", "Cu 0.63 10.56 7.12", "Cu 1.90 0.17 7.21", "Cu 0.63 4.30 7.31", "Cu 1.90 8.62 8.12", "Cu 0.63 12.77 8.27", "Cu 1.90 2.39 8.36", "Cu 0.63 6.62 8.99", "Cu 1.90 10.83 9.29", "Cu 0.63 0.45 9.42", "Cu 1.90 4.58 9.59", "Cu 0.63 8.86 10.24", "Cu 1.90 13.03 10.46", "Cu 0.63 2.64 10.60", "Cu 1.90 6.84 11.07", "Cu 0.63 11.07 11.46", "Cu 1.90 0.69 11.63", "Cu 0.63 4.83 11.83", "Cu 1.90 9.08 12.37", "Cu 0.63 13.26 12.65", "Cu 1.90 2.88 12.81", "Cu 0.63 7.06 13.18", "Cu 1.90 11.30 13.66", "Cu 0.63 0.92 13.85", "Cu 1.90 5.07 14.04", "Cu 0.63 9.31 14.50", "Cu 1.90 13.49 14.85", "Cu 0.63 3.10 15.01", "Cu 1.90 7.28 15.29", "Cu 0.63 11.54 15.87", "Cu 1.90 1.15 16.07", "Cu 0.63 5.30 16.25", "Cu 1.90 9.53 16.61", "Cu 0.63 13.72 17.04", "Cu 1.90 3.34 17.19", "Cu 0.63 7.50 17.39", "Cu 1.90 11.77 18.15", "Cu 0.63 1.37 18.33", "Cu 1.90 5.52 18.47", "Cu 0.63 9.64 18.71", "Cu 0.63 13.62 19.47", "Cu 1.90 3.21 19.59", "Cu 0.63 7.37 19.75", "Cu 0.63 11.40 20.49", "Cu 1.90 0.94 20.57", "Cu 0.63 5.08 20.67", "Cu 1.90 9.27 20.81", "Cu 1.90 13.22 21.68", "Cu 0.63 2.79 21.74", "Cu 1.90 6.95 21.83", "Cu 1.90 10.99 22.75", "Cu 0.63 0.54 22.80", "Cu 1.90 4.66 22.82", "Cu 0.63 8.86 22.88", "Cu 0.63 6.54 23.91", "Cu 1.90 2.40 23.91", "Cu 0.63 12.82 23.91", "Cu 1.90 8.47 24.92", "Cu 0.63 4.28 24.98", "Cu 1.90 0.16 25.02", "Cu 0.63 10.58 25.02", "Cu 1.90 6.19 26.02", "Cu 0.63 2.05 26.10", "Cu 1.90 12.45 26.15", "Cu 0.63 8.15 26.95", "Cu 1.90 3.96 27.14", "Cu 0.63 14.35 27.22", "Cu 1.90 10.23 27.32", "Cu 0.63 5.91 28.13", "Cu 1.90 1.75 28.28", "Cu 0.63 12.14 28.38", "Cu 1.90 7.90 29.01", "Cu 0.63 3.69 29.31", "Cu 1.90 14.07 29.43", "Cu 0.63 9.94 29.61", "Cu 1.90 5.67 30.26", "Cu 0.63 1.49 30.47", "Cu 1.90 11.88 30.61", "Cu 0.63 7.68 31.09", "Cu 1.90 3.46 31.48", "Cu 0.63 13.83 31.65", "Cu 1.90 9.69 31.85", "Cu 0.63 5.44 32.39", "Cu 1.90 1.26 32.67", "Cu 0.63 11.65 32.83", "Cu 1.90 7.46 33.19", "Cu 0.63 3.22 33.67", "Cu 1.90 13.60 33.86", "Cu 0.63 9.46 34.06", "Cu 1.90 5.22 34.51", "Cu 0.63 1.03 34.86", "Cu 1.90 11.42 35.03", "Cu 0.63 7.24 35.30", "Cu 1.90 2.99 35.89", "Cu 0.63 13.38 36.09", "Cu 1.90 9.23 36.26", "Cu 0.63 5.00 36.63", "Cu 1.90 0.80 37.06", "Cu 0.63 11.19 37.21", "Cu 1.90 7.03 37.41", "Cu 0.63 2.75 38.17", "Cu 1.90 13.15 38.35", "Cu 0.63 9.00 38.49", "Cu 1.90 4.88 38.73", "Cu 1.90 0.91 39.48", "Cu 0.63 11.31 39.61", "Cu 1.90 7.16 39.77"]}, "notes_on_the_results": {"doubts": ["With all its atoms free, the cleaved cell's thin grains or its second boundary changed, and r²SCAN's work of separation was 3.02 J/m². So the half of it around that boundary was held, which can leave the work a few per cent high.", "On the final mesh the cleaved cell has a force of 0.4 eV/Å left, counting its held atoms.", "The grains are distorted even in their middles (an atom's neighbours lie up to 0.20 Å from their places), so the two boundaries interact. ", "Its other forms may differ from it only in their grains' thickness."]}, "run_times": ["search for the boundary's low forms, on the learned potential NEP89 (in LAMMPS) and the learned potential PET-MAD, 2 runs: 417 to 490 s each on 16 vCPUs (AMD EPYC).", "r²SCAN relaxation of the bulk, in our DFT code (1 atoms): 13 s on 16 vCPUs (AMD EPYC).", "r²SCAN relaxation of one form of the boundary, with single points of it and of the perfect crystal, in our DFT code, 3 runs (128 atoms): 31 to 36 s each on one H100.", "r²SCAN single points of the bicrystal and the perfect crystal, in our DFT code, 3 runs (128 atoms): 69 to 102 s each on one H100.", "search for the weakest cut, on the learned potential PET-MAD, 2 runs (128 atoms): 139 to 170 s each on 16 vCPUs (AMD EPYC, Intel Xeon).", "r²SCAN relaxation and single point of the cleaved cell, in our DFT code, 5 runs (45 to 128 atoms): 35 to 66 s each on one H100.", "PBEsol relaxation of the bulk, in our DFT code (1 atoms): 12 s on 16 vCPUs (AMD EPYC).", "PBEsol single points of the bicrystal and the perfect crystal, in our DFT code (128 atoms): 35 s on one H100.", "PBEsol single point of the cleaved cell, in our DFT code (128 atoms): 36 s on one H100.", "RPBE relaxation of the bulk, in our DFT code (1 atoms): 13 s on 16 vCPUs (AMD EPYC).", "RPBE single points of the bicrystal and the perfect crystal, in our DFT code (128 atoms): 44 s on one H100.", "RPBE single point of the cleaved cell, in our DFT code (128 atoms): 32 s on one H100.", "search for the perfect crystal's weakest flat cut, on the learned potential PET-MAD (45 atoms): 23 s on 8 vCPUs (AMD EPYC)."]}